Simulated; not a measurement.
{"film": "amorphous In–Si–Zn oxide (In:Si:Zn = 3:1:2)", "defect": "one added H", "series": "Added H atoms in amorphous In–Si–Zn oxide (In:Si:Zn = 3:1:2), from site to site", "method": "Plane-wave PAW DFT in our DFT code, at the one k-point (¼, ¼, ¼) and at the film's own fixed lattice. r²SCAN found the structures, with the middle of a smooth cutoff at 330 eV in the searches and then at 540 eV. HSE06, DD-PBE0 and HISS are single points at those structures, at 510 eV. DD-PBE0 has 1/ε∞ = 0.282 of exact exchange, by the film's calculated ε∞, and HISS is a double range-separated hybrid. An even number of electrons was relaxed without spin, and then tested for a lower magnetic state in r²SCAN, but in the hybrids only at saddles with a narrow gap. \"HSE06, relaxed\" is no single point, but has each structure converged again in HSE06. At each charge DFT relaxed starting structures about the site, and for a full shell that stayed there a learned potential proposed more. The lowest form at the site was taken, which needn't be the lowest in the cell. Where hops were searched, it then settled, step by step, into any lower minimum that it reaches with its electrons kept, either over less than 0.2 eV or, if that minimum is no hop away, by a way no higher than its lowest hop. Values are for the settled form unless they say otherwise. H was searched throughout one sphere, of radius 3.5 Å about an O, so its forms lie at different places. At +1 it's a hydroxyl. At −1 it was searched as H⁻ on metal, and separately as a hydroxyl beside two electrons that metals trap within 4.2 Å of the H, and a level takes the lower of those in each method unless it says otherwise. That second search mostly began by drawing two metals together as the O between them made way, or by making room for a lone pair on any Sn, Sb or Ge. It had no learned potential, hops or settling, so how fast its form arises is unknown, and charge 0 wasn't started from it. A formation energy has the Fermi level at the conduction edge, counts O from ½O₂ and H from ½H₂ at rest, and has Kumagai and Oba's correction for a charge's images. A level (q/q′) is the Fermi level at which those charges tie. Levels are counted from the same method's conduction edge in the perfect cell, with its atoms at rest, so a negative one is in the gap and a positive one in the band. That edge is at Γ, from a 2×2×2 mesh. Electrons that spread over more than a quarter of the atoms are the band's, and give no value. Atoms' shares and charges, lengths and harmonic wavenumbers are r²SCAN's. A free energy adds the ideal gas and three modes for each atom that comes or goes, and no other change in the film's vibrations or edges. To see whether the glass itself had relaxed, each full shell's form was undone, with any missing O put back in the best of up to 25 holes. A form one hop away wasn't, and may include such a gain. It's the end of one of the lowest few hops, and others may end lower. A metal counts as bonded to O and to H within 2.65 and 2.45 Å for In, 2.15 and 1.95 Å for Si and 2.5 and 2.25 Å for Zn. A bond to O is broken or made if it passes that by 0.15 Å on both sides. Coordinates are in Å from the O, the vacant site, the H or the middle of two H.", "film's_making": "The film is modelled by 6 cubic and periodic cells of 145 atoms, with no surface and no hydrogen of their own. They're fully oxidised (In at +3, Si at +4, Zn at +2), so no cation dopes them, and they have no carriers. A learned potential cooled each from a melt, at 30 K/ps from 1,900 to 700 K, at no pressure. Its cations began mixed at random, and cells so small can't show whether they would separate. r²SCAN relaxed the cells to zero pressure, though a cube keeps a shear stress, mostly of 1 to 2 GPa, and aged them: it put a vacancy (neutral, and +2) or a proton at each O, or a hydride beside each metal atom, relaxed, undid that and relaxed again, and kept forms that were over 0.04 eV lower with no O–O or metal–metal bond. A wider search can still find lower ones. A sputtered or ALD film isn't made so, and its structure may differ.", "known_errors": "A random sample of defects was repeated, across some tens of amorphous oxides of In or Sn with various other cations. At the same structures, 34 r²SCAN levels differed in VASP by 0.03 eV, and 70 formation energies by 0.05 (root mean squares; 2 and 4% of the gap). From each method's conduction edge, 136 levels lay on average 0.53 eV higher in r²SCAN than in the RPA with G₀W₀'s edge, and 0.38 higher in HSE06 (20 and 14% of G₀W₀'s gap). DD-PBE0's and HISS's differed from the RPA's by 2 and 4% of it (root mean squares), though their gaps are 19 and 23% wider. None of those was a one-electron level, or that of a hydroxyl's own search. At 16 sites in ten oxides with other cations than In, Ga and Zn, about 50% more starts were added to r²SCAN's search for a hydroxyl at −1. Fourteen kept their energy within 0.05 eV. One came out 0.09 eV higher, and one 0.74 lower, which lowers its level by about a third of r²SCAN's gap. The following tests are of the same methods in amorphous In–Ga–Zn oxides. At 34 sites r²SCAN's search was repeated with twice the effort and another seed. Of their 60 forms, 49 kept their energy within 0.05 eV. Seven came out lower, by up to 0.4 eV (about 30% of r²SCAN's gap), and four higher, by up to 0.75. Forms in five compositions were relaxed again in cells eight times as large, in r²SCAN at the lower cutoff and with no new search. Some bare vacancies then gave their electrons to the band, and fell by 0.4 to 1.5 eV (30% of r²SCAN's gap or more), so the small cell can hold forms that a film wouldn't. They were all three neutral ones whose filled level lay within 0.3 eV of the conduction edge, three of 13 from there to 0.7, and seven of nine at +1 within 0.6, but none of 13 deeper forms. With electrons kept at the defect, 39 levels moved by 0.05 eV (root mean square; 4% of that gap), and 81 formation energies by 0.06, but 20 others, in which more than five atoms move over 0.5 Å, by 0.18 (15%). Those tests were made before the hydroxyl was searched at −1. With about twice the starts its energy stayed within 0.05 eV at 17 of 24 sites, fell at six, by up to 0.3 eV (about 25% of r²SCAN's gap), and rose at one, by 0.4. A site then also starts from the whole cell's other minima, which lowered about one in eight, by a median of 0.3 eV and up to 1.2. Others may be missed by as much. In cells eight times as large, 20 forms with two electrons trapped beside one H were relaxed again too. Five of the nine whose filled level lay over r²SCAN's conduction edge or within 0.3 eV of it gave them to the band, but none of 11 deeper ones. With their electrons kept, their levels moved by 0.05 eV (root mean square; 3% of r²SCAN's gap). With the hydroxyl, 13 r²SCAN levels differed in VASP by 0.02 eV (2% of the gap), and 11 lay on average 0.57 eV over the RPA's, HSE06's 0.36 over, DD-PBE0's 0.04 under and HISS's 0.06 over (19, 12, 1 and 2% of G₀W₀'s gap). The correction for images puts its whole charge at the H, which by a model of two point charges lowers its level by about 0.02 eV.", "lab_check": "Nothing that this method gives for defects in this film has been checked against measurements. Against six measured amorphous oxides with Sn or Mg, HSE06's gaps were on average 31% too narrow, and HISS's and DD-PBE0's 12 and 15% off (root mean squares). What follows is of the same method in oxides of In, Ga and Zn alone. We found no measured thermodynamic level or formation energy of this defect in an amorphous film, so those and their trends with composition are unchecked. r²SCAN and HSE06 make H a shallow donor in crystalline ZnO, In₂O₃ and β-Ga₂O₃, as H or muonium is observed to be, while DD-PBE0 and HISS put its (+1/−1) level 0.3 eV under β-Ga₂O₃'s conduction edge. In dense amorphous InGaZnO₄ each method makes the lowest H⁺ stabler than the lowest H⁻ up to the conduction edge, in all eight cells, and in HSE06 no neutral atom was stable at any of 58 sites, as measured carriers and muons imply. A hydroxyl beside two trapped electrons, which was searched after that check, is stabler than the cell's lowest H⁺ at the edge in one of them in DD-PBE0 and HISS, and in none in r²SCAN or HSE06. With no bar set, H⁻'s filled level there (at the 50 or so sites where it stood out from the valence band) was on average 27% shallower in HSE06 than a measured state that grows with H but may be OH's, and 3 to 6% deeper in HISS and DD-PBE0. Five of hydrogen's harmonic wavenumbers in crystalline ZnO and In₂O₃ were 5.3% from measured ones in r²SCAN (root mean square, with the stretches' anharmonicity taken out), which just misses our bar of 5%. HSE06's gap of amorphous InGaZnO₄ is 21% under measured ones, and DD-PBE0's and HISS's are 8 to 9% over.", "cell": {"atoms": "In30 Si10 Zn20 O85", "side_Å": 12.18, "film's_density_g/cm³": 5.81}, "site": "cell 6, site 122, an O that was chosen at random, apart from its cell's others", "cell's_gap_eV": {"r²SCAN": 1.38, "HSE06": 2.5, "DD-PBE0": 3.51, "HISS": 3.37, "HSE06, relaxed": 2.57}, "calculated_static_permittivity_in_the_correction": 13.3, "charges": [{"charge": "+1", "starting_structures": "52, of which 12 went to another place or bonding", "hydrogen_is": "a hydroxyl", "hydrogen": [{"nearest_O_Å": 1.016, "next_O_Å": 1.58, "between_those_O_Å": 2.6, "nearest_O's_metals": "Zn at 2.06 Å (4 O), In at 2.20 Å (6 O), In at 2.26 Å (5 O)", "Bader_charge_e": 0.61}], "from_the_chosen_site_Å": 1.06, "film's_change": {"furthest_move": "O by 0.39 Å"}, "atoms_within_3.5_Å_xyz": "H 0.00 0.00 0.00; O 0.92 -0.33 0.27; O -1.41 0.58 -0.44; Zn -0.47 2.11 -1.10; Zn 2.26 1.20 -0.01; Zn -2.15 0.52 1.40; In 1.10 -2.23 -0.93; In 0.68 -1.36 2.20; O 0.25 -1.38 -2.56; In -1.96 -0.52 -2.11; O -0.03 -2.81 0.81; O -1.75 -1.40 1.96; O -2.00 -2.14 -0.80; Si -1.64 -2.51 0.73; O 1.35 2.84 -0.42; O -1.30 2.05 2.31; O 0.59 0.44 3.29", "H's_wavenumbers_cm⁻¹": [2709, 1223, 1136], "formation_energy_eV": {"r²SCAN": -0.86, "HSE06": -0.72, "DD-PBE0": -0.31, "HISS": -0.42, "HSE06, relaxed": -0.68}, "of_which_the_images'_correction_in_r²SCAN_eV": 0.12, "a_lower_form_one_hop_away": {"hop": "the proton moves to another O", "barrier_in_r²SCAN_eV": 0.24, "formation_energy_eV": {"r²SCAN": -1.01, "HSE06": -0.84, "DD-PBE0": -0.44, "HISS": -0.56, "HSE06, relaxed": -0.78}}, "to_add_for_a_free_energy_eV": {"for its H, against 0.05 bar of H₂": {"250 °C": 0.56}}}, {"charge": "0", "searched_without": "any start from the hydroxyl beside trapped electrons, which with one electron may be a form too, and the lowest", "starting_structures": "2, of which 1 trapped their charge elsewhere in the film and 1 gave electrons to the conduction band", "no_form": "r²SCAN found none here, and the hybrids weren't tried."}, {"charge": "−1", "searched_as": "H⁻ on metal", "starting_structures": "45, of which 6 went to another place or bonding and 5 gave electrons to the conduction band", "hydrogen_is": "H on metal", "hydrogen": [{"nearest_O_Å": 2.5, "its_metals": "Zn at 1.62 Å (3 O), In at 1.98 Å (6 O), In at 2.37 Å (5 O)", "Bader_charge_e": -0.47}], "from_the_chosen_site_Å": 3.3, "film's_change": {"furthest_move": "O by 1.26 Å", "move_over_0.5_Å": "4 O, 1 In and 2 Zn", "bonds_broken": "3 In–O and 3 Zn–O", "bonds_made": "3 In–O and 2 Zn–O"}, "atoms_within_3.5_Å_xyz": "H 0.00 0.00 0.00; Zn -1.44 0.69 -0.31; In 1.14 0.95 1.32; In 0.29 -2.33 0.33; O 1.57 -1.52 -1.21; O -0.89 0.17 2.39; In 0.39 -0.47 -2.58; O 1.27 2.37 -0.26; O -1.32 0.61 -2.30; O 1.42 -1.44 1.89; O -0.96 -2.21 -1.41; O -2.91 -0.54 0.01; O 3.02 0.35 -0.04; Si 3.09 -1.12 -0.73; O -2.56 2.26 -0.36; O -1.20 -2.65 1.92", "H's_wavenumbers_cm⁻¹": [1529, 1060, 713], "formation_energy_eV": {"r²SCAN": 0.75, "HSE06": 0.66, "DD-PBE0": 0.2, "HISS": 0.22, "HSE06, relaxed": 0.62}, "of_which_the_images'_correction_in_r²SCAN_eV": 0.08}, {"charge": "−1", "searched_as": "a hydroxyl beside two trapped electrons", "starting_structures": "103, of which 20 went to another place or bonding, 46 gave electrons to the conduction band and 8 trapped their charge elsewhere in the film, but the structure given came from a search of the whole cell, whose runs are in that one's record", "hydrogen_is": "a hydroxyl", "hydrogen": [{"nearest_O_Å": 1.01, "next_O_Å": 1.58, "between_those_O_Å": 2.58, "nearest_O's_metals": "Zn at 2.04 Å (4 O), In at 2.17 Å (4 O), In at 2.20 Å (6 O)", "Bader_charge_e": 0.62}], "trapped_electrons": {"of_the_highest_filled_level": "In with 4 O has 18% (and gains 0.52 e), In with 4 O has 17% (and gains 0.51 e)", "closest_of_those_metals": "In–In at 2.72 Å, against 3.47 in the perfect film"}, "from_the_chosen_site_Å": 1.02, "film's_change": {"furthest_move": "In by 1.85 Å", "move_over_0.5_Å": "2 In, 4 O and 2 Zn", "bonds_broken": "4 In–O and 2 Zn–O", "bonds_made": "7 In–O"}, "atoms_within_3.5_Å_xyz": "H 0.00 0.00 0.00; O 0.98 -0.21 0.13; O -1.46 0.31 -0.53; Zn -0.62 1.85 -1.35; Zn -2.18 0.15 1.31; In 1.19 -2.20 -0.79; Zn 2.30 1.17 -0.58; In 2.12 -0.38 1.97; In -1.85 -0.90 -2.20; O 0.24 -1.60 -2.54; O 1.19 2.68 -0.75; O -0.08 -2.98 0.76; O 0.44 0.26 3.12; O -1.47 1.81 2.14; Si -1.67 -2.84 0.61; O -2.02 -2.50 -0.95; O -2.23 -1.80 1.78", "H's_wavenumbers_cm⁻¹": [2797, 1124, 1066], "trapped_electrons'_Kohn–Sham_level_eV": {"r²SCAN": -0.3, "HSE06": -0.87, "DD-PBE0": -1.75, "HISS": -1.33, "HSE06, relaxed": -1.0}, "formation_energy_eV": {"r²SCAN": 0.03, "HSE06": -0.25, "DD-PBE0": -0.72, "HISS": -0.71, "HSE06, relaxed": -0.3}, "of_which_the_images'_correction_in_r²SCAN_eV": 0.09}], "level_(+1/−1)_from_the_conduction_edge_eV": {"r²SCAN": 0.44, "HSE06": 0.24, "DD-PBE0": -0.2, "HISS": -0.14, "HSE06, relaxed": 0.19}, "that_level_with_each_form_at_−1_eV": {"searched as H⁻ on metal": {"r²SCAN": 0.8, "HSE06": 0.69, "DD-PBE0": 0.26, "HISS": 0.32, "HSE06, relaxed": 0.65}, "searched as a hydroxyl beside two trapped electrons": {"r²SCAN": 0.44, "HSE06": 0.24, "DD-PBE0": -0.2, "HISS": -0.14, "HSE06, relaxed": 0.19}}, "that_level_with_the_lower_forms_one_hop_away_eV": {"r²SCAN": 0.52, "HSE06": 0.29, "DD-PBE0": -0.14, "HISS": -0.07, "HSE06, relaxed": 0.24}, "stable_charge_at_the_conduction_edge,_before_any_hop": {"r²SCAN": "+1", "HSE06": "+1", "DD-PBE0": "−1", "HISS": "−1", "HSE06, relaxed": "+1"}, "those_methods_agree_on_it": false, "notes": ["In the first form at −1, the film doesn't go back once the defect is undone, but in r²SCAN stays 0.28 eV over where it began.", "In the second form at −1, the film doesn't go back once the defect is undone, but in r²SCAN stays 0.33 eV over where it began."], "note_on_the_runs": "A run of rough relaxations has up to four, with the time of all and the steps of the longest.", "run_times": ["rough r²SCAN relaxations of a search, in our DFT code, 59 runs (145 to 146 atoms): 35 to 1,942 s each on 4 vCPUs (AMD EPYC, Intel Xeon).", "relaxations with a learned potential, and not DFT, 2 runs (146 atoms): 5 s each on one shared H100.", "r²SCAN relaxation and single point, in our DFT code, 6 runs (145 to 146 atoms): 184 to 420 s each on 8 vCPUs (Intel Xeon).", "single points in HSE06, DD-PBE0, HISS, with the search for lower states, in our DFT code, 2 runs (145 to 146 atoms): 34 to 39 s each on one H100.", "HSE06 relaxation and single point, in our DFT code, 2 runs (146 atoms): 300 to 362 s each on 16 vCPUs (AMD EPYC).", "r²SCAN force constants by finite differences, in our DFT code, 3 runs (146 atoms): 323 to 734 s each on 8 vCPUs (Intel Xeon).", "single points in HSE06, DD-PBE0, HISS, with the search for lower states, in our DFT code, 2 runs (146 atoms): 554 to 628 s each on 16 vCPUs (AMD EPYC).", "HSE06 relaxation and single point, in our DFT code, 2 runs (145 to 146 atoms): 22 s each on one H100.", "the molecule H₂ in each method, in our DFT code (2 atoms): 59 s on one H200.", "single points in r²SCAN, HSE06, DD-PBE0, HISS, with the search for lower states, in our DFT code (145 atoms): 102 s on one H100.", "single points in HSE06, with the search for lower states, in our DFT code (145 atoms): 30 s on one H100."]}